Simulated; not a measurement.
{"formula": "SnSe3", "space_group": "P2_1/m", "property": "optical response and colour of a metal", "method": {"name": "r²SCAN+rVV10", "program": "dft", "known_error": "In our tests on 21 metals, its reflectance near 633 nm missed the measured one by 4 percentage points in the median, but by 19 to 28 in copper, TiN and AuAl₂, and in an earlier test by 38 in VN."}, "notes": ["The spectrum is that of independent particles, without local fields or spin–orbit coupling. The free electrons' damping isn't calculated, but taken as 0.1 eV. The transitions between bands are smeared by 0.1 eV, and their lifetimes, which would smooth peaks and dips, are left out.", "A reflectance is a flat surface's at normal incidence, and the colour is that of its mirror reflection in daylight. They and ε are means over polarisations. The film is free-standing and has that mean ε, and the sunlight is AM1.5G. The sphere is far smaller than the wavelength, and a value for a range is a mean over photon energy. The dip is the lowest clear local minimum from 390 to 750 nm, and its place is only rough.", "Local fields would change ε most for light polarised perpendicular to its layers."], "caution": "Some of these results are doubtful; see the notes after them.", "values": {"unscreened_plasma_energy_of_free_electrons_eV": null, "polarisation_of_plasmon_and_onset": "none, as they are those of the mean ε", "lowest_plasmon_eV": null, "interband_onset_eV": null, "reflectance_percent": {"450 nm": 49, "550 nm": 48, "633 nm": 46, "650 nm": 46}, "permittivity_at_633_nm": {"ε1": 4.3, "ε2": 16}, "dip_in_reflectance": {"wavelength_nm": 660, "reflectance_percent": 45}, "interband_ε2": {"0.5 eV": 24, "0.75 eV": 28, "1 eV": 34, "1.25 eV": 24, "1.5 eV": 19, "2 eV": 16, "3 eV": 8.3, "5 eV": 7.6}, "colour_CIELAB": {"L*": 75, "a*": -2, "b*": -1, "C*": 2}, "sunlight_absorbed_by_an_opaque_piece_percent": 49, "daylight_through_a_10_nm_film_percent": 28, "width_of_hyperbolic_range_eV": 0.0, "absorption_of_a_small_sphere_in_water_um2_per_um3": {"400 to 700 nm": 20, "700 to 1350 nm": 5.8}, "mean_interband_ε2_from_800_to_2500_nm": 26}, "structure": {"cell": {"a": 5.82, "b": 4.111, "c": 9.553, "beta": 107.5}, "sites": [["Sn", "2e", 0.2105, 0.25, 0.402], ["Se", "2e", 0.689, 0.25, 0.3891], ["Se", "2e", 0.7128, 0.25, 0.95], ["Se", "2e", 0.9953, 0.25, 0.8378]], "relaxed_in": "r²SCAN+rVV10", "starting_structure": "a calculated one from the Alexandria database"}, "ground_state": {"method": "r²SCAN+rVV10", "program": "dft", "energy_above_hull_meV_per_atom": 153, "magnetic_order": "none"}, "notes_on_the_results": {"notes": ["In this method it is a semimetal, whose few free carriers depend on how the Fermi level is smeared. Their plasma energy comes out about 1.3 eV (1.5 along b, 1.5 at 3° from a and 0.9 nearly perpendicular to the ab plane), which is too rough to count as a value, and the plasmon gets none either.", "Up to 8 eV, the mean ε₂ of the transitions between bands has a local peak of 34 at 1.0 eV. It is already over 1 at 0.3 eV, the lowest energy that is looked at, so no onset is given.", "At 633 nm, by axis, ε is −2.8 + 22i nearly perpendicular to the ab plane, 2.4 + 8.3i along b and 13 + 18i at 5° from a. Depending on the polarisation, the reflectance runs from 34 to 57%, a contrast of 23 points.", "The absorption of a small sphere of it in water has no strong, clear peak between 0.5 and 5 eV, but rises to 55 μm² per μm³ by 5 eV. The sphere's plasmon needs ε₁ near −3.5 and a small ε₂.", "From 2.79 eV to 6.74 eV, ε₁ is negative for one polarisation and positive for another, and that is the widest of several such stretches. But to count as hyperbolic it has to be larger in size than ε₂ in both, and no such range is 0.05 eV wide. Within that stretch it comes nearest at 6.04 eV, where ε is −1.3 + 3.5i at 41° from a and 2.3 + 6.5i at 24° from c."]}, "run_times": {"this_property": ["r²SCAN+rVV10 single point with independent-particle optics (8 atoms, 288 k-points, 60 empty bands): 9.7 min on 16 vCPUs (AMD EPYC)."]}}